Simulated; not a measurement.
{"material": "amorphous Si₅₆Ge₃₆Ca₈ oxide", "nominal_atomic_percent": {"Ca": 2.74, "Ge": 12.33, "O": 65.75, "Si": 19.18}, "how_its_cells_were_made": "The learned potential PET-MAD-S 1.6 cooled 6 melts of about 99 atoms (starting temperature 3900 to 4400 K) at 87 to 98 K/ps, with its pressure corrected to DFT's, to 45% of their starting temperature, and then to 300 K in a few ps. VASP, in r²SCAN+rVV10 without spin, then relaxed each glass's atoms and volume at 0 K. Springs kept the hot anions from pairing. So fast a quench leaves more disorder than a real glass has, and the composition may really crystallise or unmix.", "cell": "Number 6 of 6. One cell's values scatter about the glass's.", "atoms_in_the_cell": {"Ca": 3, "Ge": 12, "O": 65, "Si": 19}, "structure": {"method": "A learned potential's quench, last relaxed in r²SCAN+rVV10 by our DFT code.", "cubic_cell_side_angstrom": 11.219, "positions_angstrom": {"Ca": [[6.01, 5.53, 2.2], [4.12, 1.56, 9.63], [4.58, 10.0, 6.83]], "Ge": [[8.59, 0.99, 0.44], [4.53, 8.18, 1.26], [0.4, 7.75, 5.21], [10.02, 9.47, 1.17], [1.75, 2.1, 2.59], [2.45, 7.01, 2.94], [4.82, 4.85, 7.4], [7.74, 1.84, 3.27], [7.96, 11.11, 7.24], [7.06, 8.38, 8.25], [0.64, 5.71, 9.26], [10.35, 3.7, 7.48]], "O": [[6.18, 7.95, 1.85], [7.29, 1.47, 7.64], [7.76, 10.0, 8.53], [3.72, 7.69, 4.1], [6.09, 4.54, 6.2], [2.72, 3.41, 5.24], [5.76, 8.27, 7.2], [1.64, 7.16, 1.37], [7.27, 3.66, 9.19], [6.94, 3.33, 3.81], [6.92, 10.58, 5.95], [2.14, 5.48, 3.76], [0.09, 0.21, 10.26], [3.99, 6.6, 1.82], [4.73, 4.59, 3.97], [1.54, 1.52, 0.97], [0.59, 10.41, 7.89], [3.73, 9.47, 2.23], [8.69, 10.46, 0.51], [9.58, 0.1, 6.69], [8.24, 7.33, 0.87], [3.28, 8.44, 8.16], [5.11, 3.25, 10.71], [2.15, 1.15, 8.9], [9.57, 2.48, 8.45], [2.7, 9.92, 4.94], [7.61, 1.95, 1.54], [8.74, 6.05, 9.76], [4.52, 10.54, 9.05], [7.89, 1.29, 10.12], [6.66, 5.42, 11.17], [8.11, 6.49, 3.22], [4.21, 8.49, 10.8], [1.53, 7.27, 6.47], [9.27, 8.82, 2.57], [6.99, 0.31, 3.52], [2.24, 6.25, 8.92], [10.8, 6.82, 8.43], [8.41, 7.5, 7.53], [10.76, 3.14, 5.88], [10.74, 8.18, 0.24], [0.38, 2.8, 3.38], [3.75, 6.05, 6.8], [7.28, 8.85, 3.83], [0.61, 0.27, 5.48], [10.35, 6.59, 4.83], [3.08, 0.93, 6.19], [2.4, 0.84, 3.58], [0.27, 5.66, 10.95], [4.04, 3.19, 7.54], [0.05, 10.65, 1.57], [2.12, 9.91, 9.98], [0.52, 4.16, 8.43], [6.82, 7.82, 9.9], [5.07, 10.05, 4.45], [9.26, 1.82, 4.09], [10.74, 9.11, 5.83], [3.0, 3.3, 2.56], [10.53, 6.17, 2.13], [5.36, 5.31, 8.96], [5.06, 2.29, 5.29], [10.15, 1.71, 0.77], [9.22, 5.01, 7.33], [1.16, 8.06, 3.69], [9.56, 4.38, 3.79]], "Si": [[7.65, 6.73, 10.74], [3.78, 9.27, 3.86], [0.15, 6.81, 0.89], [6.69, 10.2, 4.39], [2.13, 0.21, 5.03], [2.68, 7.03, 7.57], [3.11, 4.24, 3.88], [10.98, 10.54, 6.52], [8.02, 2.29, 8.86], [9.67, 5.97, 3.49], [0.19, 0.7, 0.56], [6.05, 4.31, 10.07], [7.82, 7.99, 2.46], [5.79, 3.67, 4.87], [10.31, 3.06, 4.32], [9.26, 6.36, 8.24], [1.29, 11.09, 9.2], [3.66, 2.44, 6.13], [3.58, 9.34, 9.56]]}}, "density": {"method": "The volume that VASP's r²SCAN+rVV10 gave after the learned potential's quench.", "known_error": "It was 4% from the measured density (root mean square) in 45 oxide glasses and dense films.", "g_per_cm3": 3.02}, "thermal_conductivity": {"method": "Calculated by the harmonic theory of Allen and Feldman, in r²SCAN+rVV10 without spin, by our plane-wave PAW DFT code. That relaxed the cell's atoms again at its volume, to 0.003 eV/Å, and found its force constants by perturbation theory, at 500 eV and Γ. They were interpolated to 4×4×4 wavevectors, with the long-ranged forces of the Born charges. A mode's diffusivity sums its couplings to the others by the heat flux, and we gave that sum's delta function a Gaussian's standard deviation of 1.4 meV, which is four spacings of the lower half of the modes. The modes have Bose–Einstein statistics, and the structure is frozen at every temperature. Anharmonicity, the long free paths of sound waves, any electrons' heat and a film's interfaces are left out.", "known_error": "It usually reads low, and it failed its check on films. For about 55 bulk oxide glasses at room temperature, it gave a median 0.8 of the measured value, and 0.65 to 1.1 for eight in ten. About a quarter of those were measured as diffusivities, which we multiplied by our own heat capacities. For 19 oxide and nitride films the median was 0.8 too, but that range was 0.5 to 1.6, and it predicted the changes between one laboratory's films no better than assuming none. In–Zn and In–Ga–Zn oxides read 0.45 to 0.75, and no oxide of Hf or Zr could be checked. Other temperatures are nearly unchecked, and the cold values can be much lower still, as Si₃N₄'s was at 100 K.", "at_300_k_w_per_m_k": 0.652, "along_x_y_and_z_at_300_k_w_per_m_k": [0.642, 0.619, 0.695], "by_temperature_w_per_m_k": {"100 K": 0.38, "150 K": 0.494, "200 K": 0.565, "250 K": 0.615, "300 K": 0.652, "400 K": 0.705, "500 K": 0.738, "600 K": 0.761}}, "dielectric_response": {"method": "Perturbation theory in r²SCAN+rVV10 by our DFT code, on a shifted 2×2×2 mesh, with the ions' part from the harmonic modes at Γ. One soft mode can dominate that part in a cell.", "known_error": "These weren't themselves checked against measurements. In 356 oxide cells both constants were a median 2% above those of a method in VASP, whose static constant erred by about 25% against measured oxides. That one was 1.6 to 1.8 times too high for five of nine films with much La or Zr, and only 0.4 to 0.6 of the four highest measured constants, those of Nb₂O₅, SrTa₂O₆, LaLuO₃ and a bismuth borate.", "electronic_dielectric_constant": 2.48, "static_dielectric_constant": 5.45, "mean_born_charges_e": {"Ca": 2.38, "Ge": 3.25, "O": -1.66, "Si": 3.25}}, "run_times": ["r²SCAN+rVV10 relaxation, perturbation theory with a field and Allen–Feldman sums in our DFT code (99 atoms): 477 s on 16 vCPUs (AMD EPYC)."]}